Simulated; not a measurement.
{"formula": "Ge2TeSe", "space_group": "Pmc2_1", "property": "Seebeck coefficient against doping and temperature", "of": {"carriers": "holes"}, "method": {"name": "Boltzmann equation at a constant relaxation time, on HSE06's bands with spin–orbit coupling, as our own script fitted them to its levels and r²SCAN's", "program": "The DFT code and BoltzTraP2 26.3.1", "known_error": "In our tests on 16 doped crystals with gaps under 1 eV in r²SCAN, it missed 66 measured coefficients by 20 μV/K in the median, and nine in ten by under 70. Our checks add no k-points between the lines that a note describes, so a value can occasionally be off by several times what they show, above all where many bands cross near an edge, as in a supercell."}, "notes": ["Each mass is that of one parabolic band with as many holes and the same conductivity or Seebeck coefficient. Those are of the holes alone, and count the undoped crystal's own among them.", "The values without an axis are for grains of all orientations side by side.", "While one sign of carrier conducts, the coefficient depends on how the relaxation time changes with energy, and not on its length. The second set of values has scattering in proportion to the density of states, which in doped crystals missed measurements by more, nearly always falling short, and sometimes had the wrong sign.", "Doping only moves the Fermi level in the static crystal's bands, which is crude at 10²¹ per cm³. Phonon drag and polarons are left out, and whether the crystal can be so doped or so heated isn't calculated."], "caution": "Some of these results are doubtful; see the notes after them.", "structure": {"cell": {"a": 4.072, "b": 4.213, "c": 11.829}, "sites": [["Ge", "2a", 0, 0.0604, 0], ["Ge", "2b", 0.5, 0.4622, 0.2355], ["Te", "2a", 0, 0.0589, 0.7636], ["Se", "2b", 0.5, 0.4644, 0.0196]], "relaxed_in": "r²SCAN+rVV10", "starting_structure": "a calculated one from the Alexandria database"}, "values": {"net_doping_per_cm3": [1e+18, 1e+19, 1e+20, 1e+21], "seebeck_coefficient_microvolt_per_K": {"300 K": [456, 273, 133, 41], "600 K": [259, 387, 218, 78], "900 K": [100, 248, 268, 110]}, "seebeck_coefficient_with_scattering_by_density_of_states_microvolt_per_K": {"300 K": [294, 136, 64, 15], "600 K": [118, 258, 126, 33], "900 K": [-34, 94, 171, 54]}, "seebeck_coefficient_by_axis_microvolt_per_K": {"a": {"300 K": [467, 280, 130, 38], "600 K": [286, 384, 212, 72], "900 K": [139, 269, 260, 101]}, "b": {"300 K": [465, 288, 154, 46], "600 K": [273, 411, 239, 90], "900 K": [115, 269, 289, 124]}, "c": {"300 K": [407, 224, 96, 35], "600 K": [112, 332, 180, 62], "900 K": [-85, 87, 229, 91]}}, "conductivity_over_relaxation_time_1e18_per_ohm_m_s": {"300 K": [0.14, 1.3, 12, 100], "600 K": [0.27, 1.2, 11, 96], "900 K": [1.6, 2.0, 11, 90]}, "conductivity_over_relaxation_time_by_axis_1e18_per_ohm_m_s": {"a": {"300 K": [0.23, 2.3, 21, 160], "600 K": [0.46, 2.1, 20, 150], "900 K": [2.5, 3.2, 18, 140]}, "b": {"300 K": [0.11, 1.0, 10, 120], "600 K": [0.25, 1.1, 11, 110], "900 K": [1.7, 2.0, 11, 110]}, "c": {"300 K": [0.07, 0.63, 3.9, 22], "600 K": [0.11, 0.4, 3.2, 20], "900 K": [0.65, 0.66, 2.7, 18]}}, "undoped_seebeck_coefficient_microvolt_per_K": {"300 K": 70, "600 K": 77, "900 K": 79}, "undoped_seebeck_coefficient_with_scattering_by_density_of_states_microvolt_per_K": {"300 K": null, "600 K": -36, "900 K": -50}, "undoped_seebeck_coefficient_by_axis_microvolt_per_K": {"a": {"300 K": 67, "600 K": 116, "900 K": 119}, "b": {"300 K": null, "600 K": 83, "900 K": 92}, "c": {"300 K": 119, "600 K": -82, "900 K": -104}}, "undoped_conductivity_over_relaxation_time_1e18_per_ohm_m_s": {"300 K": 0.0019, "600 K": 0.24, "900 K": 1.6}, "undoped_conductivity_over_relaxation_time_by_axis_1e18_per_ohm_m_s": {"a": {"300 K": 0.0032, "600 K": 0.4, "900 K": 2.5}, "b": {"300 K": 0.0015, "600 K": 0.22, "900 K": 1.6}, "c": {"300 K": 0.0009, "600 K": 0.1, "900 K": 0.66}}, "undoped_carriers_of_each_sign_per_cm3": {"300 K": 7400000000000000.0, "600 K": 1.1e+18, "900 K": 8.1e+18}, "fermi_level_below_the_valence_band_top_eV": {"300 K": [-0.05, 0.02, 0.11, 0.32], "600 K": [-0.16, -0.07, 0.07, 0.3], "900 K": [-0.19, -0.15, 0.01, 0.28]}, "conductivity_mass_in_electron_masses": {"300 K": [0.21, 0.22, 0.24, 0.28], "600 K": [0.24, 0.24, 0.25, 0.29], "900 K": [0.26, 0.26, 0.27, 0.31]}, "seebeck_mass_in_electron_masses": {"300 K": [0.75, 0.82, 1.1, 1.4], "600 K": [1.1, 1.1, 1.2, 1.4], "900 K": [1.2, 1.2, 1.3, 1.3]}, "highest_power_factor_over_relaxation_time_1e10_W_per_m_K2_s": {"300 K": 23, "600 K": 69, "900 K": 120}, "doping_at_that_power_factor_per_cm3": {"300 K": 3e+20, "600 K": 4e+20, "900 K": 6e+20}, "seebeck_coefficient_at_that_power_factor_microvolt_per_K": {"300 K": 89, "600 K": 127, "900 K": 146}, "with_a_coefficient_of_at_least_100_microvolt_per_K": {"highest_power_factor_over_relaxation_time_1e10_W_per_m_K2_s": {"300 K": 23}, "doping_at_that_power_factor_per_cm3": {"300 K": 2e+20}, "seebeck_coefficient_at_that_power_factor_microvolt_per_K": {"300 K": 101}}, "gap_of_these_bands_eV": 0.36}, "ground_state": {"method": "r²SCAN+rVV10", "program": "dft", "energy_above_hull_meV_per_atom": 66, "magnetic_order": "none"}, "notes_on_the_results": {"notes": ["The bands are r²SCAN's, corrected by a fit to HSE06's own levels at 52 k-points. Near the edges the fit misses a point that is left out of it by about 10 meV, on average.", "The bands have a gap of 0.36 eV, against a gap of 0.24 eV in r²SCAN with spin–orbit coupling. HSE06 was made self-consistent on a thin k-mesh, which can widen a narrow gap by about 0.05 eV.", "Within 0.3 eV of their top, the valence bands have maxima at a point near k = (0, 0.42, 0) (2 valleys, in one spin–orbit branch), at a point near k = (0, 0.48, 0.25) (2 valleys, 0.03 eV lower) and at a point near k = (0.44, 0, 0) (2 valleys, in one spin–orbit branch, 0.03 eV lower). Here k is in the reciprocal axes of the conventional cell. Valleys with a barrier of under 15 meV between them count as one. Where the coupling parts the spins, a valley that is named for a point may lie beside it. Where two bands cross, the interpolation can make the crossing look like a valley.", "The sums count the calculated bands' states within 1.2 eV of the band edges, with BoltzTraP2's limit on the Fermi function's argument (fd._FD_XMAX) set to 60. For the second set, our script finds the mean squared velocity at each energy in bins of 0.005 meV, on up to eight randomly shifted k-meshes.", "BoltzTraP2 interpolated the bands from 1,908 k-points that symmetry leaves distinct, and misses further points near the edges by about 1 meV. The crystal's lattice planes lie up to 11.8 Å apart, so each k-point near a band edge was put on a line of 16 across the zone, at right angles to those planes. As a check, the sums were repeated with lines of half as many, and with a Fourier series that is smoother from one line to the next, each time with other random shifts. That changes the given tables of Seebeck coefficients and conductivities by 5% or less, with a coefficient's size taken as at least 86 μV/K and at most 500. Any that it changes by over 5%, or doesn't give, is null, as is an axis's coefficient wherever its conductivity is. So is any mass or power factor that rests on one, or itself changes by over 10%, or whose best doping isn't settled.", "The undoped crystal's own electrons and holes change the coefficient by 10 μV/K or more up to 10¹⁹ per cm³ at 600 K and up to 10¹⁹ at 900 K, and the second set's often at heavier doping and lower temperature too. Those values hang on the gap, and on giving electrons and holes the same relaxation time.", "The undoped values hang on the gap, and the coefficient above all on the assumption that electrons and holes have the same relaxation time. At 600 and 900 K the two sets disagree even in its sign, so the bands alone don't settle it. At 300 K they hold only for a perfect crystal, since a real one's defects can outnumber so few carriers.", "The highest power factor is sought among the dopings of 10¹⁷ to 10²¹ per cm³ that give the coefficient the carriers' own sign, and leave the Fermi level within 0.5 eV of the gap. At 300 K its coefficient is under 100 μV/K in size, so the carriers' own conduction of heat would leave a poor thermoelectric.", "The remaining notes are on the crystal's structure and ground state.", "In r²SCAN+rVV10, a gap as narrow as this crystal's is often half the real one, or less."]}, "run_times": {"this_property": ["r²SCAN single point, 2 runs (8 atoms): 8 s (50 k-points) and 15 s (196 k-points) on 4 vCPUs (Intel Xeon).", "r²SCAN single point with band energies (8 atoms, 120 k-points, bands at 145 k-points): 14 s on 16 vCPUs (AMD EPYC).", "r²SCAN single point with band energies, 4 runs (8 atoms, 120 k-points): from 12 s (bands at 25 k-points) to 17 s (bands at 52 k-points) on 4 vCPUs (Intel Xeon), summing to 57 s.", "r²SCAN+SOC single point with band energies, 12 runs (8 atoms, 100 k-points): from 12 s (bands at 8 k-points) to 41 s (bands at 83 k-points) on 16 vCPUs (AMD EPYC), summing to 5.9 min.", "Gaussian-process model of a hybrid's correction to the bands, 4 runs: 4 to 7 s each on 4 vCPUs (AMD EPYC), summing to 23 s.", "HSE06+SOC single point with band energies, 3 runs (8 atoms, 18 k-points, light settings): from 2.2 min (bands at 13 k-points) to 2.4 min (bands at 18 k-points) on 16 vCPUs (AMD EPYC), summing to 6.9 min.", "r²SCAN+SOC single point with band energies, 11 runs (8 atoms, 100 k-points, bands at 111 k-points): 38 to 91 s each on 16 vCPUs (Intel Xeon), summing to 13 min.", "BoltzTraP2, band interpolation and Boltzmann transport, 3 runs (8 atoms, 20 bands): from 88 s to 2.0 min (both of those: 1,908 irreducible k-points) on 4 vCPUs, summing to 5.0 min.", "BoltzTraP2, band interpolation and search for valleys (8 atoms, 20 bands, 693 irreducible k-points): 27 s on 4 vCPUs (Intel Xeon).", "Together these used 7.4 vCPU-hours."]}}